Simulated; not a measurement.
{"formula": "In3Zr3TiS8", "space_group": "R-3m", "property": "relaxed structure and formation energy", "method": {"name": "r²SCAN", "program": "dft", "known_error": "On compounds other than oxides and halides in our tests, it missed measured formation enthalpies by 0.06 eV per atom and volumes by 1.6% on average. Its competing phases and elements may have used any of our builds. Put on one zero, their energies agreed within 0.13 meV per atom in nine of ten, but about one magnetic run in fifty ended in another state."}, "notes": ["A learned potential took the relaxation's first steps, and DFT finished it. No distortion of lower symmetry was looked for, except any that an order of spins or orbitals brings, so the crystal may be unstable against one.", "The hull is built from a list of measured and predicted phases of these elements, in the same method. Most of those were relaxed by a learned potential and then loosely by DFT, which in a few left the potential's cell as it was.", "In our tests the cohesive energies of 22 transition metals missed by 0.4 eV per atom on average, and a compound carries its elements' errors in proportion.", "The states at the Fermi level are averaged over about 0.1 eV.", "A label such as S1 counts that element's sites, in the structure's order.", "Our list of phases has no other structure of this formula, so none was compared.", "Without a U, r²SCAN can turn an insulating sulfide or selenide with moments into a metal, as r²SCAN did GaV₄S₈ in our tests, though most such metals had no gap in HSE06 either.", "r²SCAN can give a metal moments that are too large, or that the real one lacks, and can choose the wrong order."], "caution": "Some of these results are doubtful; see the notes after them.", "values": {"formation_energy_eV_per_atom": -1.335, "energy_above_hull_meV_per_atom": 64, "cohesive_energy_eV_per_atom": 4.84, "band_gap_eV": 0.0, "states_at_fermi_level_per_eV_per_atom": 0.47, "unenhanced_sommerfeld_coefficient_mJ_per_K2_per_mol_of_atoms": 1.1, "density_g_per_cm3": 4.39, "volume_Å3_per_atom": 23.28, "magnetic_order": "antiferromagnetic", "kind_of_order_is_decided_in_this_method": false, "net_moment_μB_per_formula_unit": 0.0, "dimensions_of_bonding": 3, "is_polar": false, "nearest_neighbours_Å": {"Ti–S": 2.51, "Zr–S": 2.58, "In–S": 3.14}, "neighbours": {"In": "6 S (2 at 3.14 and 4 at 3.15 Å) and 4 In at 3.60 Å", "Zr": "6 S at 2.58 Å [ZrS₆ octahedron]", "Ti": "6 S at 2.51 Å [TiS₆ octahedron]", "S1": "3 Zr at 2.58 Å and 3 In at 3.14 Å", "S2": "1 Ti at 2.51 Å, 2 Zr at 2.58 Å and 2 In at 3.15 Å"}, "shortest_distances_of_other_pairs_Å": {"Zr–Zr": 3.6, "Zr–Ti": 3.6}, "lowest_mixture_of_other_formulas": [{"formula": "Zr5S8", "space_group": "R-3m", "share_of_atoms": 0.52, "formation_energy_eV_per_atom": -1.854, "structure_is_by_analogy": true}, {"formula": "InS", "space_group": "P6_3/mmc", "share_of_atoms": 0.249, "formation_energy_eV_per_atom": -0.707, "structure_is_by_analogy": true}, {"formula": "Ti3S4", "space_group": "P6_3/m", "share_of_atoms": 0.156, "formation_energy_eV_per_atom": -1.663, "structure_is_by_analogy": true}, {"formula": "In", "share_of_atoms": 0.076}], "energy_above_that_mixture_meV_per_atom": 64}, "structure": {"cell": {"a": 7.205, "c": 23.299}, "sites": [["In", "9d", 0.5, 0, 0.5], ["Zr", "9e", 0.5, 0, 0], ["Ti", "3a", 0, 0, 0], ["S", "6c", 0, 0, 0.2677], ["S", "18h", 0.162, 0.838, 0.064]], "relaxed_in": "r²SCAN", "before_relaxation": {"source": "a calculated one from the Alexandria database", "space_group": "R-3m", "cell": {"a": 7.179, "c": 23.568}, "sites": [["In", "9d", 0.5, 0, 0.5], ["Zr", "9e", 0.5, 0, 0], ["Ti", "3a", 0, 0, 0], ["S", "6c", 0, 0, 0.2673], ["S", "18h", 0.1608, 0.8392, 0.0641]]}}, "notes_on_the_results": {"notes": ["Through its 6 S, In shares edges with 4 In, 4 Zr and 2 Ti, and corners with 6 Zr. Through its 6 S, Zr shares edges with 4 In, 4 Zr and 2 Ti, and corners with 6 In. Through its 6 S, Ti shares edges with 6 In and 6 Zr.", "The formation energy is relative to tetragonal In, ω-Zr (lower in r²SCAN than its usual form), ω-Ti (lower in r²SCAN than its usual form) and orthorhombic S₈.", "The InS in the mixture lies 5 meV per atom below a measured form, which is in space group Pnnm (COD 1540925).", "The magnetic order is undecided, since the lowest states are too close to rank with confidence."]}, "run_times": {"relaxation_and_ground_state": ["The learned potential PET-MAD, first guess at the structure, which DFT may not use (15 atoms): 13 s on 4 vCPUs (Intel Xeon).", "r²SCAN single point, 7 runs (15 atoms): from 13 s (25 k-points, spin-polarised) to 57 s (50 k-points, spin-polarised, light settings) on 4 vCPUs (Intel Xeon), summing to 3.0 min.", "r²SCAN single point, 7 runs (spin-polarised, light settings): from 5 s (30 atoms, 25 k-points) to 36 s (30 atoms, 64 k-points) on 16 vCPUs, summing to 2.0 min.", "r²SCAN relaxation, 4 runs (spin-polarised): from 11 s (15 atoms, 128 k-points, 5 steps) to 97 s (30 atoms, 200 k-points, 4 steps) on 16 vCPUs, summing to 2.6 min.", "r²SCAN single point with band energies (30 atoms, 200 k-points, bands at 48 k-points, spin-polarised): 31 s on 16 vCPUs (AMD EPYC).", "Together these used 94 vCPU-minutes."]}}